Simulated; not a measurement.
{"formula": "Ac5Nb2O12", "space_group": "C2/m", "property": "Bader charges", "method": {"name": "r²SCAN, with Bader's analysis of the density", "program": "our DFT code", "known_error": "In our tests on over 100 crystals, our DFT code's and VASP's mean charges of an element differed by 0.01 e in the median, and by about 0.3 e at most, in perchlorates, where our DFT code's match a calculation with all the electrons."}, "notes": ["Sites are numbered by element in the order of the structure's list, and are given only where an element's atoms differ by 0.05 e or more.", "A Bader charge is not an oxidation state: in a salt it's usually smaller, and in an alloy it also counts how the atoms share the space.", "Our own script averages the atoms' charges, and gives any maximum of the density on a bond between two like atoms of a non-metal or metalloid to those atoms.", "The values leave out spin–orbit coupling.", "The remaining notes are on the crystal's structure and ground state.", "r²SCAN can choose the wrong magnetic order, or give one to a crystal that really has none."], "caution": "The crystal's structure or ground state is in some doubt; see the notes after the results.", "values": {"mean_charges_e": {"Ac": 2.28, "Nb": 2.62, "O": -1.39}, "charges_of_unlike_sites_e": {"Ac1": 2.31, "Ac2": 2.29, "Ac3": 2.25, "O1": -1.31, "O2": -1.37, "O3": -1.35, "O4": -1.47}, "mean_basin_volumes_Å3": {"Ac": 22.5, "Nb": 9.9, "O": 15.9}}, "structure": {"cell": {"a": 13.327, "b": 6.254, "c": 8.128, "beta": 107.38}, "sites": [["Ac", "2a", 0, 0, 0], ["Ac", "4i", 0.3087, 0, 0.6666], ["Ac", "4i", 0.3116, 0, 0.1431], ["Nb", "4h", 0, 0.231, 0.5], ["O", "4i", 0.0017, 0, 0.6795], ["O", "4i", 0.4985, 0, 0.6629], ["O", "8j", 0.1535, 0.259, 0.5748], ["O", "8j", 0.1565, 0.2497, 0.0807]], "relaxed_in": "r²SCAN", "starting_structure": "a calculated one from the Alexandria database"}, "ground_state": {"method": "r²SCAN", "program": "our DFT code", "energy_above_hull_meV_per_atom": 8, "magnetic_order": "antiferromagnetic"}, "notes_on_the_results": {"notes": ["The remaining notes are on the crystal's structure and ground state.", "Where a spin is spread over several atoms, as here, the gap in r²SCAN was typically about half of HSE06's in our tests."]}, "run_times": {"this_property": ["Our DFT code, r²SCAN single point with Bader charges (38 atoms, 72 k-points, spin-polarised): 5.0 min on 16 vCPUs (Intel Xeon)."]}}